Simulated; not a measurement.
{"formula": "C21H17N", "space_group": "P-1", "property": "band gap", "method": {"name": "HSE06, without phonons or spin–orbit coupling, but for the values that name the coupling", "program": "dft", "known_error": ""}, "notes": ["Coordinates of k are in the reciprocal axes of the conventional cell."], "structure": {"cell": {"a": 8.391, "b": 8.765, "c": 10.205, "alpha": 79.03, "beta": 79.49, "gamma": 89.39}, "sites": [["C", "2i", 0.0094, 0.2361, 0.4879], ["C", "2i", 0.0269, 0.7378, 0.6436], ["C", "2i", 0.0818, 0.365, 0.2415], ["C", "2i", 0.0909, 0.8628, 0.4076], ["C", "2i", 0.1569, 0.3103, 0.5153], ["C", "2i", 0.1616, 0.814, 0.6655], ["C", "2i", 0.2005, 0.9283, 0.0258], ["C", "2i", 0.2045, 0.7678, 0.0704], ["C", "2i", 0.2282, 0.9349, 0.4299], ["C", "2i", 0.2623, 0.9119, 0.5607], ["C", "2i", 0.2596, 0.2911, 0.8726], ["C", "2i", 0.3116, 0.434, 0.7905], ["C", "2i", 0.3205, 0.9984, 0.9201], ["C", "2i", 0.3261, 0.6798, 0.0108], ["C", "2i", 0.3474, 0.1607, 0.8505], ["C", "2i", 0.4472, 0.9866, 0.2498], ["C", "2i", 0.4435, 0.9097, 0.8606], ["C", "2i", 0.4473, 0.7507, 0.9048], ["C", "2i", 0.4492, 0.4462, 0.6892], ["C", "2i", 0.4618, 0.6848, 0.3333], ["C", "2i", 0.4865, 0.1719, 0.7476], ["H", "2i", 0.0265, 0.3908, 0.151], ["H", "2i", 0.0609, 0.8866, 0.3069], ["H", "2i", 0.1105, 0.4749, 0.2688], ["H", "2i", 0.1061, 0.9961, 0.0736], ["H", "2i", 0.1121, 0.7109, 0.1533], ["H", "2i", 0.1503, 0.4374, 0.4971], ["H", "2i", 0.1723, 0.2705, 0.6199], ["H", "2i", 0.1527, 0.2822, 0.9518], ["H", "2i", 0.1969, 0.3081, 0.2154], ["H", "2i", 0.1883, 0.7975, 0.7674], ["H", "2i", 0.2656, 0.2813, 0.4483], ["H", "2i", 0.2444, 0.5374, 0.8046], ["H", "2i", 0.3265, 0.5553, 0.0473], ["H", "2i", 0.3667, 0.9705, 0.5792], ["H", "2i", 0.3552, 0.6738, 0.4124], ["H", "2i", 0.4589, 0.3171, 0.1434], ["H", "2i", 0.4868, 0.5589, 0.6265], ["N", "2i", 0.3258, 0.037, 0.3233]], "relaxed_in": "r²SCAN+rVV10", "starting_structure": "a measured one from the Crystallography Open Database"}, "values": {"band_gap_eV": 2.84, "gap_type": "direct", "valence_top_at": "zone-boundary point k = (0, 0, 0.5)", "conduction_bottom_at": "zone-boundary point k = (0, 0, 0.5)", "least_direct_gap_eV": 2.84, "band_gap_with_spin_orbit_eV": 2.84}, "ground_state": {"method": "r²SCAN+rVV10", "program": "dft", "energy_above_hull_meV_per_atom": 158, "band_gap_eV": 2.04, "magnetic_order": "none"}, "notes_on_the_results": {"notes": ["The valence bands are as high at the zone-boundary point k = (0.5, 0, 0.5), to within 0.01 eV.", "Spin–orbit coupling doesn't change the gap in r²SCAN on this structure, and so is taken not to change HSE06's."]}, "run_times": {"this_property": ["HSE06 single point with band energies (78 atoms, 12 k-points, bands at 6 k-points): 47 s on 32 vCPUs (Intel Xeon).", "r²SCAN single point, 2 runs (78 atoms): 9 s (18 k-points) and 15 s (60 k-points) on 16 vCPUs (AMD EPYC).", "r²SCAN single point with band energies, 2 runs (78 atoms, 18 k-points): 23 s (bands at 46 k-points) and 33 s (bands at 95 k-points) on 16 vCPUs.", "r²SCAN+SOC single point with band energies (78 atoms, 18 k-points, with a search for the band edges over many further k-points): 25 s on 16 vCPUs (AMD EPYC).", "Together these used 53 vCPU-minutes.", "Of these, the runs added for a study of the band edges with spin–orbit coupling (methods run: r²SCAN, r²SCAN+SOC) used 28 vCPU-minutes.", "A calculation may also rest on runs that weren't added for it."]}}